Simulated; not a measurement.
{"formula": "TiAuB", "space_group": "Cmcm", "property": "Mössbauer parameters", "of": {"nucleus": "197Au"}, "method": {"name": "r²SCAN", "program": "dft", "known_error": "Those of linear gold(I) were 11 to 38% too small, and those of square-planar gold(III) up to 1.9 mm/s off, most of all where the measured one is near zero."}, "notes": ["Spin–orbit coupling is left out, which can move the gradients at and beside Au. In our tests it moved some heavy elements' by next to nothing, and Bi's in Bi₂Se₃ by over half.", "The line was fitted to shifts from −1.47 to +2.45 mm/s, so one outside that range may be further off."], "structure": {"cell": {"a": 3.36, "b": 14.539, "c": 3.094}, "sites": [["Ti", "4c", 0, 0.0821, 0.25], ["Au", "4c", 0, 0.3078, 0.25], ["B", "4c", 0, 0.471, 0.25]], "relaxed_in": "r²SCAN", "starting_structure": "a calculated one from the Alexandria database"}, "values": {"sites": {"Au": {"isomer_shift_mm_per_s": null, "quadrupole_splitting_mm_per_s": -1.31, "Vzz_1e21_V_per_m2": -12.3, "asymmetry": 0.13, "Vzz_axis": "along b (towards a neighbouring B)"}}}, "ground_state": {"method": "r²SCAN", "program": "dft", "energy_above_hull_meV_per_atom": 84, "magnetic_order": "none"}, "notes_on_the_results": {"notes": ["The parameters are for atoms at rest. Velocities are for the γ ray of 77.3 keV. The splitting has the sign of eQVzz, for the ground level's tabulated quadrupole moment Q of +547 mb (Stone, IAEA, INDC(NDS)-0833, 2021).", "At Au the isomer shift comes out as +2.78 mm/s.", "By Löwdin's projections in the DFT code, Au's d orbitals hold 9.59 electrons, and dxy + dx²−y² − (dxz + dyz)/2 − dz² is +0.07, with z along the axis of Vzz. These counts move charge from anions to cations, so they compare only between sites with like neighbours, and to about 0.03 electron. A positive imbalance makes Vzz more positive, but uneven p orbitals, which aren't counted, often outweigh it.", "The isomer shift is against a source in Pt, from the density at the nucleus by a straight line that is fitted to the measured shifts of 12 sites. It misses those by nearly a fifth of their range, so the shift isn't given as a value."]}, "run_times": {"this_property": ["r²SCAN single point with electric field gradients (6 atoms, 4,992 k-points): 1.7 min on 4 vCPUs (Intel Xeon).", "r²SCAN single point with electric field gradients on a coarser k-mesh as a check (6 atoms, 2,720 k-points): 34 s on 4 vCPUs (Intel Xeon).", "r²SCAN single point (6 atoms, 1,200 k-points): 23 s on 4 vCPUs (AMD EPYC).", "Together these used 10 vCPU-minutes."]}}